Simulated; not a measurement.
{"formula": "K2LaPuSe4", "space_group": "P2/m", "property": "electric field gradients and quadrupole couplings", "method": {"name": "r²SCAN+rVV10", "program": "dft", "known_error": "In our tests on 74 crystals, none a known magnet or with a U, 83 quadrupole couplings lay typically 10% from the measured ones, but small ones can be far off, and in four salts with nearly degenerate d orbitals Fe's Mössbauer splittings were mostly 1.6 to 3 times too large."}, "notes": ["The gradients are for atoms at rest. Vzz is the tensor's principal value of largest size. A coupling is the size of eQVzz/h, for the isotope's tabulated quadrupole moment Q (Stone, IAEA, INDC(NDS)-0833, 2021). A site's number counts its element's sites in the structure's order.", "Spin–orbit coupling is left out, which can move the gradients at and beside Pu. In our tests it moved some heavy elements' by next to nothing, and Bi's in Bi₂Se₃ by over half.", "The gradients are those of the magnetic state, whose order, uneven filling of the orbitals or slight distortion can give a site a gradient or an asymmetry that the structure's symmetry forbids. Where it makes a site's atoms differ, the largest is given. An NQR line leaves out the hyperfine field of that order, which would split it.", "The remaining notes are on the crystal's structure and ground state.", "A partly filled 5f shell has several states in r²SCAN, and a calculation can end in one that is up to 0.1 eV per atom above the lowest, with another gap and another ranking of the magnetic orders.", "r²SCAN puts the filled 5f levels of plutonium too high and the empty ones too low, so the real gap may be much wider than r²SCAN's.", "With spin–orbit coupling a gap in r²SCAN+rVV10 is usually too narrow, so it needn't be nearer the real one than the gap without.", "r²SCAN+rVV10 can choose the wrong magnetic order, or give one to a crystal that really has none."], "caution": "The crystal's structure or ground state is in some doubt; see the notes after the results.", "structure": {"cell": {"a": 7.566, "b": 4.349, "c": 7.932, "beta": 108.52}, "sites": [["K", "1a", 0, 0, 0], ["K", "1e", 0.5, 0.5, 0], ["La", "1f", 0, 0.5, 0.5], ["Pu", "1g", 0.5, 0, 0.5], ["Se", "2m", 0.2438, 0, 0.715], ["Se", "2n", 0.2689, 0.5, 0.289]], "relaxed_in": "r²SCAN+rVV10", "starting_structure": "a calculated one from the Alexandria database"}, "values": {"sites": {"K1": {"Vzz_1e21_V_per_m2": -0.96, "asymmetry": 0.22, "isotope": "39K", "quadrupole_coupling_size_MHz": 1.4, "highest_NQR_line_MHz": 0.704}, "K2": {"Vzz_1e21_V_per_m2": -1.08, "asymmetry": 0.15, "isotope": "39K", "quadrupole_coupling_size_MHz": 1.57, "highest_NQR_line_MHz": 0.787}, "La": {"Vzz_1e21_V_per_m2": 4.54, "asymmetry": 0.21, "Vzz_axis": "at 61° to its shortest bond (to Se)", "isotope": "139La", "quadrupole_coupling_size_MHz": 22.6, "highest_NQR_line_MHz": 4.82}, "Pu": {"Vzz_1e21_V_per_m2": null}, "Se1": {"Vzz_1e21_V_per_m2": 1.63, "asymmetry": 0.25}, "Se2": {"Vzz_1e21_V_per_m2": -2.64, "asymmetry": 0.06}}}, "ground_state": {"method": "r²SCAN+rVV10", "program": "dft", "energy_above_hull_meV_per_atom": 2, "magnetic_order": "ferromagnetic", "kind_of_order_is_decided_in_this_method": false}, "notes_on_the_results": {"notes": ["In 10²¹ V/m², Vzz comes out as +9.29 (asymmetry 0.53) at Pu. That isn't given as a value, since the f shell may be partly filled, and this calculation can't be relied on for which of its orbitals are filled.", "The remaining notes are on the crystal's structure and ground state.", "The ground state's moments on plutonium are the spins alone, without the orbital moments that spin–orbit coupling brings. The real moments on plutonium, and their order, may be quite different, or they may vanish.", "The magnetic order is undecided, since the lowest states are too close to rank with confidence."]}, "run_times": {"this_property": ["r²SCAN+rVV10 single point with electric field gradients (8 atoms, 160 k-points, spin-polarised): 33 s on 16 vCPUs (AMD EPYC)."]}}